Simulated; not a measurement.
{"formula": "Ba2BiUS6", "space_group": "C2/m", "property": "band gap", "method": {"name": "HSE06, without phonons or spin–orbit coupling", "program": "dft", "known_error": "We have no test on such magnets, and in our tests on four magnetic dioxides of actinides HSE06 missed the measured gap by 0.3 eV on average."}, "notes": ["Whether the gap is direct is judged in the zone of the magnetic cell, which is twice as large as the crystal's primitive cell and folds its bands.", "Spin–orbit coupling, which is left out, may narrow this gap.", "In our tests on 266 insulators with bismuth, it took 0.45 eV off the gap in the median, and up to 1.7.", "HSE06 with spin–orbit coupling isn't set up here for magnets.", "The remaining notes are on the crystal's structure and ground state.", "A partly filled 5f shell has several states in r²SCAN, and a calculation can end in one that is up to 0.1 eV per atom above the lowest, with another gap and another ranking of the magnetic orders.", "The ground state's moments on uranium are the spins alone, without the orbital moments that spin–orbit coupling brings. The real moments on uranium, and their order, may be quite different, or they may vanish.", "r²SCAN puts the filled 5f levels of uranium too high and the empty ones too low, so the real gap may be much wider than r²SCAN's.", "The ground state's two gaps alone don't show whether spin–orbit coupling has inverted the bands.", "r²SCAN+rVV10 can choose the wrong magnetic order, or give one to a crystal that really has none."], "structure": {"cell": {"a": 12.638, "b": 7.25, "c": 7.485, "beta": 125.57}, "sites": [["Ba", "4i", 0.2495, 0, 0.7356], ["Bi", "2a", 0, 0, 0], ["U", "2d", 0, 0.5, 0.5], ["S", "4i", 0.2588, 0, 0.1608], ["S", "8j", 0.0561, 0.2543, 0.315]], "relaxed_in": "r²SCAN+rVV10", "starting_structure": "a calculated one from the Alexandria database"}, "values": {"band_gap_eV": 2.16, "gap_type": "indirect", "least_direct_gap_eV": 2.2, "band_gap_with_spin_orbit_eV": null}, "ground_state": {"method": "r²SCAN+rVV10", "program": "dft", "energy_above_hull_meV_per_atom": 0, "band_gap_eV": 1.23, "band_gap_with_spin_orbit_eV": 0.9, "magnetic_order": "antiferromagnetic"}, "run_times": {"this_property": ["HSE06 single point with band energies, 2 runs (20 atoms, 15 k-points, bands at 6 k-points, spin-polarised): 10 to 12 min each on 16 vCPUs (AMD EPYC).", "PBEsol+U single point, 3 runs (20 atoms, 4 k-points, spin-polarised): 9 to 48 s each on 4 vCPUs (AMD EPYC), summing to 73 s.", "PBEsol+U search for the lowest filling of the orbitals (20 atoms, 4 k-points, spin-polarised, light settings): 58 s on 4 vCPUs (AMD EPYC).", "Together these used 6.0 vCPU-hours."]}}